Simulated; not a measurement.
{"material": "amorphous Si₀.₇Zn₀.₃O₁.₇ on 4H-SiC", "family": "amorphous insulators on GaN and silicon carbide", "design": {"channel": "4H-SiC", "host": "Si", "guest": "Zn", "share": 0.3, "nitrogen": 0}, "what": "one periodic stack of amorphous Si₀.₇Zn₀.₃O₁.₇ and 4H-SiC(0001), with two interfaces", "formula": "Zn12C120H24O80Si148", "method": "Quenched from the melt with the learned potential PET-MAD, and partly relaxed in r²SCAN with the channel's inner planes held. The barriers use this stack's line-up, HSE06 edges for the channel, and dielectric-dependent PBE0 edges for the vibrating glass. The channel is two mirrored halves, whose backs are capped with hydrogen and face each other across a gap.", "check_against_measurements": {"summary": "Barriers for holes were compared with 18 photoemission values from three groups, mostly of simple oxides on GaN. A change of insulator within one group's values was 0.63 eV off, against 1.03 eV for predicting no change, but among the metal oxides alone it was hardly better than predicting no change. Barriers for electrons failed the same check (1.6 eV off, no better than no change), and oxynitrides, the interface's own dipole and the other properties are unchecked.", "properties": {"barrier for holes": {"bar": "missed, with an error in a change of 0.63 eV, where 0.5 was allowed and predicting no change gives 1.03", "least_change_taken_as_resolved": "0.65 eV"}}, "failed": {"barrier for electrons": "an error in a change of 1.63 eV, against a bar of 0.50 and 1.60 for predicting no change"}}, "known_limit": "Against 12 measured cases on GaN and SiC, ten of this method's conduction edges were within about 0.8 eV, as often high as low. MgO's was about 3 eV too low, and that of an oxide of Al and Ti 1.5 eV too high. So a change in the barrier for electrons between insulators was no better than predicting none.", "caveats": ["By our own rule, a cell is partly crystallised if its cations' strongest Bragg peak is over half a perfect crystal's. Glassy ones have 0.15 to 0.4 of it, and some lie between.", "The hybrid's gaps of these glasses can miss those of real films by about 2 eV either way. Silica's is 9.9 eV against a measured 8.9 (Afanas'ev and Stesmans, 2000), and MgO's barriers on GaN are 2.3 eV for holes and 0.1 for electrons, against a measured 1.2 and 2.8 (Supardan and colleagues, 2019)."], "against_photoemission": "This very pair wasn't compared. In the check's SiO₂ on 4H-SiC, the insulator's conduction edge over the channel's valence edge is 0.13 eV above one group's measured value, and the barrier for holes is 0.88 eV above one group's measured value. This design may miss by another amount.", "quench_ps": 14.1, "partly_crystallised": false, "strongest_bragg_peak_of_the_cations": 0.179, "barriers_ev": {"electrons": 2.036, "holes": 2.427}, "r2scan_gap_at_one_k_point_ev": 2.699, "largest_force_left_ev_angstrom": 0.136, "structure_from_learned_potential": {"lattice_angstrom": [[9.228, 5.328, 0.0], [-9.228, 5.328, 0.0], [0.0, 0.0, 45.232]], "sites_fractional": [["Si", 0.0021, 0.4932, 0.607], ["Si", 0.1696, 0.8314, 0.607], ["Si", 0.0024, 0.0059, 0.607], ["Si", 0.1721, 0.328, 0.605], ["Si", 0.3322, 0.6591, 0.6071], ["Si", 0.3339, 0.161, 0.6059], ["Si", 0.5001, 0.5003, 0.6064], ["Si", 0.6705, 0.834, 0.605], ["Si", 0.5001, 0.0041, 0.6067], ["Si", 0.6711, 0.3382, 0.6048], ["Si", 0.8389, 0.6701, 0.6068], ["Si", 0.8324, 0.1673, 0.6038], ["C", 0.167, 0.6622, 0.5934], ["C", 0.3339, 0.9972, 0.5915], ["C", 0.1699, 0.1633, 0.5913], ["C", 0.3348, 0.4979, 0.5915], ["C", 0.4993, 0.8328, 0.5941], ["C", 0.5001, 0.333, 0.5928], ["C", 0.6689, 0.6651, 0.5924], ["C", 0.8349, 0.001, 0.5916], ["C", 0.6658, 0.168, 0.5913], ["C", 0.84, 0.5033, 0.5923], ["C", 0.0032, 0.8372, 0.5934], ["C", 0.0043, 0.3311, 0.5916], ["Si", 0.1665, 0.6655, 0.5509], ["Si", 0.3332, 0.9994, 0.5502], ["Si", 0.1671, 0.1656, 0.55], ["Si", 0.3334, 0.4997, 0.55], ["Si", 0.4992, 0.8332, 0.5509], ["Si", 0.4996, 0.3332, 0.5505], ["Si", 0.6671, 0.6661, 0.5504], ["Si", 0.8339, 0.0001, 0.55], ["Si", 0.6659, 0.1667, 0.5499], ["Si", 0.8351, 0.5011, 0.5504], ["Si", 0.0007, 0.8344, 0.551], ["Si", 0.0011, 0.3334, 0.55], ["C", 0.1667, 0.5, 0.5364], ["C", 0.3333, 0.8333, 0.5364], ["C", 0.1667, 1.0, 0.5364], ["C", 0.3333, 0.3333, 0.5364], ["C", 0.5, 0.6667, 0.5364], ["C", 0.5, 0.1667, 0.5364], ["C", 0.6667, 0.5, 0.5364], ["C", 0.8333, 0.8333, 0.5364], ["C", 0.6667, 1.0, 0.5364], ["C", 0.8333, 0.3333, 0.5364], ["C", 0.0, 0.6667, 0.5364], ["C", 0.0, 0.1667, 0.5364], ["Si", 0.1667, 0.5, 0.4945], ["Si", 0.3333, 0.8333, 0.4945], ["Si", 0.1667, 1.0, 0.4945], ["Si", 0.3333, 0.3333, 0.4945], ["Si", 0.5, 0.6667, 0.4945], ["Si", 0.5, 0.1667, 0.4945], ["Si", 0.6667, 0.5, 0.4945], ["Si", 0.8333, 0.8333, 0.4945], ["Si", 0.6667, 1.0, 0.4945], ["Si", 0.8333, 0.3333, 0.4945], ["Si", 0.0, 0.6667, 0.4945], ["Si", 0.0, 0.1667, 0.4945], ["C", 0.1667, 0.6667, 0.4806], ["C", 0.3333, 0.0, 0.4806], ["C", 0.1667, 0.1667, 0.4806], ["C", 0.3333, 0.5, 0.4806], ["C", 0.5, 0.8333, 0.4806], ["C", 0.5, 0.3333, 0.4806], ["C", 0.6667, 0.6667, 0.4806], ["C", 0.8333, 0.0, 0.4806], ["C", 0.6667, 0.1667, 0.4806], ["C", 0.8333, 0.5, 0.4806], ["C", 0.0, 0.8333, 0.4806], ["C", 0.0, 0.3333, 0.4806], ["Si", 0.1667, 0.6667, 0.4388], ["Si", 0.3333, 0.0, 0.4388], ["Si", 0.1667, 0.1667, 0.4388], ["Si", 0.3333, 0.5, 0.4388], ["Si", 0.5, 0.8333, 0.4388], ["Si", 0.5, 0.3333, 0.4388], ["Si", 0.6667, 0.6667, 0.4388], ["Si", 0.8333, 0.0, 0.4388], ["Si", 0.6667, 0.1667, 0.4388], ["Si", 0.8333, 0.5, 0.4388], ["Si", 0.0, 0.8333, 0.4388], ["Si", 0.0, 0.3333, 0.4388], ["C", 1.0, 0.5, 0.4251], ["C", 0.1667, 0.8333, 0.4251], ["C", 0.0, 0.0, 0.4251], ["C", 0.1667, 0.3333, 0.4251], ["C", 0.3333, 0.6667, 0.4251], ["C", 0.3333, 0.1667, 0.4251], ["C", 0.5, 0.5, 0.4251], ["C", 0.6667, 0.8333, 0.4251], ["C", 0.5, 1.0, 0.4251], ["C", 0.6667, 0.3333, 0.4251], ["C", 0.8333, 0.6667, 0.4251], ["C", 0.8333, 0.1667, 0.4251], ["Si", 1.0, 0.5, 0.3832], ["Si", 0.1667, 0.8333, 0.3832], ["Si", 0.0, 0.0, 0.3832], ["Si", 0.1667, 0.3333, 0.3832], ["Si", 0.3333, 0.6667, 0.3832], ["Si", 0.3333, 0.1667, 0.3832], ["Si", 0.5, 0.5, 0.3832], ["Si", 0.6667, 0.8333, 0.3832], ["Si", 0.5, 1.0, 0.3832], ["Si", 0.6667, 0.3333, 0.3832], ["Si", 0.8333, 0.6667, 0.3832], ["Si", 0.8333, 0.1667, 0.3832], ["C", 0.1667, 0.6667, 0.3693], ["C", 0.3333, 0.0, 0.3693], ["C", 0.1667, 0.1667, 0.3693], ["C", 0.3333, 0.5, 0.3693], ["C", 0.5, 0.8333, 0.3693], ["C", 0.5, 0.3333, 0.3693], ["C", 0.6667, 0.6667, 0.3693], ["C", 0.8333, 0.0, 0.3693], ["C", 0.6667, 0.1667, 0.3693], ["C", 0.8333, 0.5, 0.3693], ["C", 0.0, 0.8333, 0.3693], ["C", 0.0, 0.3333, 0.3693], ["H", 0.1667, 0.6667, 0.3456], ["H", 0.3333, 0.0, 0.3456], ["H", 0.1667, 0.1667, 0.3456], ["H", 0.3333, 0.5, 0.3456], ["H", 0.5, 0.8333, 0.3456], ["H", 0.5, 0.3333, 0.3456], ["H", 0.6667, 0.6667, 0.3456], ["H", 0.8333, 0.0, 0.3456], ["H", 0.6667, 0.1667, 0.3456], ["H", 0.8333, 0.5, 0.3456], ["H", 0.0, 0.8333, 0.3456], ["H", 0.0, 0.3333, 0.3456], ["Si", 0.9979, 0.5051, 0.0007], ["Si", 0.1685, 0.8365, 0.0009], ["Si", 0.0009, 0.0011, 0.9996], ["Si", 0.1646, 0.335, 0.9986], ["Si", 0.3311, 0.6655, 0.9991], ["Si", 0.3332, 0.1657, 1.0], ["Si", 0.497, 0.4977, 0.9991], ["Si", 0.6626, 0.8404, 0.9994], ["Si", 0.495, 0.0014, 0.0013], ["Si", 0.6701, 0.3388, 0.0002], ["Si", 0.832, 0.6701, 0.0025], ["Si", 0.8296, 0.167, 0.9993], ["C", 0.166, 0.6678, 0.0136], ["C", 0.3314, 0.0016, 0.0157], ["C", 0.167, 0.1694, 0.0128], ["C", 0.3312, 0.4992, 0.0133], ["C", 0.4961, 0.8341, 0.0139], ["C", 0.5003, 0.3332, 0.0133], ["C", 0.6628, 0.6708, 0.0126], ["C", 0.8332, 0.0021, 0.0132], ["C", 0.6652, 0.1685, 0.0134], ["C", 0.8331, 0.503, 0.0156], ["C", 0.001, 0.8361, 0.0141], ["C", 0.9973, 0.3353, 0.0123], ["Si", 0.1667, 0.6668, 0.0557], ["Si", 0.333, 0.0003, 0.0565], ["Si", 0.167, 0.1674, 0.0552], ["Si", 0.3329, 0.4996, 0.0552], ["Si", 0.4992, 0.833, 0.0557], ["Si", 0.5, 0.3331, 0.0554], ["Si", 0.6653, 0.6675, 0.0553], ["Si", 0.8332, 0.0002, 0.0554], ["Si", 0.6665, 0.1671, 0.0556], ["Si", 0.8334, 0.5002, 0.0565], ["Si", 0.0006, 0.8342, 0.0559], ["Si", 0.9995, 0.3336, 0.0552], ["C", 0.1667, 0.5, 0.0695], ["C", 0.3333, 0.8333, 0.0695], ["C", 0.1667, 1.0, 0.0695], ["C", 0.3333, 0.3333, 0.0695], ["C", 0.5, 0.6667, 0.0695], ["C", 0.5, 0.1667, 0.0695], ["C", 0.6667, 0.5, 0.0695], ["C", 0.8333, 0.8333, 0.0695], ["C", 0.6667, 1.0, 0.0695], ["C", 0.8333, 0.3333, 0.0695], ["C", 0.0, 0.6667, 0.0695], ["C", 0.0, 0.1667, 0.0695], ["Si", 0.1667, 0.5, 0.1113], ["Si", 0.3333, 0.8333, 0.1113], ["Si", 0.1667, 1.0, 0.1113], ["Si", 0.3333, 0.3333, 0.1113], ["Si", 0.5, 0.6667, 0.1113], ["Si", 0.5, 0.1667, 0.1113], ["Si", 0.6667, 0.5, 0.1113], ["Si", 0.8333, 0.8333, 0.1113], ["Si", 0.6667, 1.0, 0.1113], ["Si", 0.8333, 0.3333, 0.1113], ["Si", 0.0, 0.6667, 0.1113], ["Si", 0.0, 0.1667, 0.1113], ["C", 0.1667, 0.6667, 0.1253], ["C", 0.3333, 0.0, 0.1253], ["C", 0.1667, 0.1667, 0.1253], ["C", 0.3333, 0.5, 0.1253], ["C", 0.5, 0.8333, 0.1253], ["C", 0.5, 0.3333, 0.1253], ["C", 0.6667, 0.6667, 0.1253], ["C", 0.8333, 0.0, 0.1253], ["C", 0.6667, 0.1667, 0.1253], ["C", 0.8333, 0.5, 0.1253], ["C", 0.0, 0.8333, 0.1253], ["C", 0.0, 0.3333, 0.1253], ["Si", 0.1667, 0.6667, 0.167], ["Si", 0.3333, 0.0, 0.167], ["Si", 0.1667, 0.1667, 0.167], ["Si", 0.3333, 0.5, 0.167], ["Si", 0.5, 0.8333, 0.167], ["Si", 0.5, 0.3333, 0.167], ["Si", 0.6667, 0.6667, 0.167], ["Si", 0.8333, 0.0, 0.167], ["Si", 0.6667, 0.1667, 0.167], ["Si", 0.8333, 0.5, 0.167], ["Si", 0.0, 0.8333, 0.167], ["Si", 0.0, 0.3333, 0.167], ["C", 1.0, 0.5, 0.1808], ["C", 0.1667, 0.8333, 0.1808], ["C", 0.0, 0.0, 0.1808], ["C", 0.1667, 0.3333, 0.1808], ["C", 0.3333, 0.6667, 0.1808], ["C", 0.3333, 0.1667, 0.1808], ["C", 0.5, 0.5, 0.1808], ["C", 0.6667, 0.8333, 0.1808], ["C", 0.5, 1.0, 0.1808], ["C", 0.6667, 0.3333, 0.1808], ["C", 0.8333, 0.6667, 0.1808], ["C", 0.8333, 0.1667, 0.1808], ["Si", 1.0, 0.5, 0.2227], ["Si", 0.1667, 0.8333, 0.2227], ["Si", 0.0, 0.0, 0.2227], ["Si", 0.1667, 0.3333, 0.2227], ["Si", 0.3333, 0.6667, 0.2227], ["Si", 0.3333, 0.1667, 0.2227], ["Si", 0.5, 0.5, 0.2227], ["Si", 0.6667, 0.8333, 0.2227], ["Si", 0.5, 1.0, 0.2227], ["Si", 0.6667, 0.3333, 0.2227], ["Si", 0.8333, 0.6667, 0.2227], ["Si", 0.8333, 0.1667, 0.2227], ["C", 0.1667, 0.6667, 0.2366], ["C", 0.3333, 0.0, 0.2366], ["C", 0.1667, 0.1667, 0.2366], ["C", 0.3333, 0.5, 0.2366], ["C", 0.5, 0.8333, 0.2366], ["C", 0.5, 0.3333, 0.2366], ["C", 0.6667, 0.6667, 0.2366], ["C", 0.8333, 0.0, 0.2366], ["C", 0.6667, 0.1667, 0.2366], ["C", 0.8333, 0.5, 0.2366], ["C", 0.0, 0.8333, 0.2366], ["C", 0.0, 0.3333, 0.2366], ["H", 0.1667, 0.6667, 0.2603], ["H", 0.3333, 0.0, 0.2603], ["H", 0.1667, 0.1667, 0.2603], ["H", 0.3333, 0.5, 0.2603], ["H", 0.5, 0.8333, 0.2603], ["H", 0.5, 0.3333, 0.2603], ["H", 0.6667, 0.6667, 0.2603], ["H", 0.8333, 0.0, 0.2603], ["H", 0.6667, 0.1667, 0.2603], ["H", 0.8333, 0.5, 0.2603], ["H", 0.0, 0.8333, 0.2603], ["H", 0.0, 0.3333, 0.2603], ["Si", 0.5486, 0.417, 0.7652], ["Zn", 0.1622, 0.718, 0.6745], ["O", 0.2256, 0.6138, 0.8313], ["O", 0.4028, 0.6001, 0.7372], ["O", 0.4904, 0.509, 0.6428], ["O", 0.1143, 0.1635, 0.9167], ["O", 0.3315, 0.436, 0.9173], ["O", 0.4994, 0.029, 0.6428], ["O", 0.1503, 0.3316, 0.9626], ["O", 0.8988, 0.6968, 0.8658], ["O", 0.3305, 0.1402, 0.9637], ["Si", 0.7303, 0.0152, 0.9408], ["O", 0.2499, 0.8535, 0.8035], ["Zn", 0.6553, 0.6932, 0.732], ["O", 0.0072, 0.7574, 0.694], ["O", 0.3257, 0.6587, 0.9635], ["Zn", 0.5363, 0.3139, 0.8769], ["O", 0.8264, 0.1814, 0.6393], ["O", 0.4723, 0.4423, 0.7935], ["O", 0.3008, 0.8599, 0.8601], ["O", 0.9236, 0.5865, 0.8137], ["O", 0.0042, 0.9961, 0.9639], ["Si", 0.0749, 0.437, 0.7641], ["O", 0.5277, 0.2377, 0.684], ["O", 0.0813, 0.4081, 0.9117], ["Si", 0.323, 0.4302, 0.7264], ["O", 0.4894, 0.4787, 0.964], ["Si", 0.8336, 0.5208, 0.9513], ["Zn", 0.1, 0.1739, 0.7656], ["O", 0.6521, 0.8705, 0.9631], ["Zn", 0.8373, 0.5255, 0.777], ["Zn", 0.7206, 0.2156, 0.7688], ["Si", 0.1695, 0.4433, 0.8286], ["O", 0.8486, 0.681, 0.6429], ["O", 0.321, 0.4352, 0.6905], ["Si", 0.3568, 0.3148, 0.8156], ["O", 0.2395, 0.1811, 0.7943], ["O", 0.8411, 0.1271, 0.7589], ["Si", 0.8143, 0.9698, 0.7713], ["Zn", 0.1694, 0.6082, 0.9341], ["O", 0.8103, 0.3266, 0.6865], ["O", 0.4775, 0.0039, 0.9651], ["O", 0.0922, 0.3791, 0.7964], ["O", 0.6197, 0.3243, 0.7779], ["O", 0.693, 0.9991, 0.8582], ["O", 0.3436, 0.9794, 0.6921], ["Si", 0.2994, 0.6769, 0.7326], ["O", 0.3964, 0.8477, 0.7364], ["O", 0.325, 0.6276, 0.6434], ["O", 0.685, 0.3615, 0.6401], ["O", 0.6563, 0.1197, 0.8087], ["Zn", 0.6887, 0.0301, 0.7261], ["O", 0.1866, 0.3124, 0.6408], ["Si", 0.3344, 0.9993, 0.9501], ["O", 0.1824, 0.8318, 0.6422], ["Zn", 0.1236, 0.956, 0.7086], ["Zn", 0.4883, 0.7307, 0.9304], ["O", 0.2161, 0.6273, 0.7018], ["O", 0.8317, 0.2319, 0.8917], ["O", 0.3452, 0.7393, 0.9082], ["Zn", 0.5943, 0.24, 0.8265], ["O", 0.7559, 0.9396, 0.8053], ["O", 0.1861, 0.6076, 0.76], ["O", 0.0568, 0.3394, 0.8539], ["Si", 0.9148, 0.3096, 0.663], ["O", 0.1123, 0.7239, 0.904], ["O", 0.5647, 0.1135, 0.7352], ["O", 0.192, 0.8545, 0.9647], ["O", 0.7334, 0.5222, 0.6892], ["O", 0.9557, 0.4975, 0.8685], ["O", 0.9673, 0.9737, 0.7667], ["O", 0.6927, 0.5637, 0.7537], ["O", 0.7029, 0.3682, 0.9642], ["O", 0.8335, 0.6584, 0.9667], ["O", 0.6971, 0.4272, 0.8479], ["O", 0.6861, 0.8369, 0.6404], ["Si", 0.9774, 0.3696, 0.8808], ["O", 0.684, 0.8619, 0.7492], ["Si", 0.422, 0.0939, 0.6645], ["O", 0.0058, 0.0366, 0.643], ["O", 0.4217, 0.3642, 0.7388], ["Si", 0.0945, 0.1792, 0.6655], ["Si", 0.499, 0.4828, 0.9272], ["O", 0.8414, 0.9945, 0.9208], ["Si", 0.6726, 0.0973, 0.8831], ["O", 0.4801, 0.8396, 0.8219], ["Si", 0.4024, 0.56, 0.6651], ["Si", 0.311, 0.7921, 0.8278], ["Si", 0.3987, 0.9973, 0.7281], ["Si", 0.8497, 0.6876, 0.6786], ["O", 0.5972, 0.6492, 0.9186], ["O", 0.9855, 0.5218, 0.9634], ["O", 0.9894, 0.8686, 0.9126], ["Si", 0.1694, 0.3286, 0.9268], ["O", 0.7021, 0.9889, 0.6874], ["O", 0.9979, 0.4661, 0.6438], ["O", 0.5377, 0.3674, 0.9153], ["O", 0.8507, 0.564, 0.9173], ["O", 0.0079, 0.2544, 0.6809], ["Zn", 0.2318, 0.9982, 0.7869], ["Si", 0.9552, 0.7147, 0.8991], ["Si", 0.6876, 0.3644, 0.6758], ["O", 0.2632, 0.0043, 0.7431], ["O", 0.4203, 0.2455, 0.8382], ["Si", 0.6447, 0.9744, 0.8234], ["O", 0.8131, 0.1538, 0.963], ["O", 0.6201, 0.0131, 0.9159], ["Si", 0.2836, 0.8365, 0.8948], ["O", 0.3284, 0.9827, 0.9148], ["O", 0.7802, 0.785, 0.6915], ["O", 0.3341, 0.1451, 0.6423], ["O", 0.1576, 0.3558, 0.743], ["O", 0.1558, 0.1309, 0.6926], ["Si", 0.8644, 0.5499, 0.8466], ["O", 0.2947, 0.4034, 0.8331], ["Si", 0.9919, 0.0038, 0.9282], ["O", 0.9135, 0.4068, 0.7586], ["O", 0.5656, 0.1471, 0.871], ["O", 0.5183, 0.6994, 0.6845], ["Si", 0.6738, 0.8401, 0.6754]]}, "structure_after_r2scan": {"lattice_angstrom": [[9.228, 5.328, 0.0], [-9.228, 5.328, 0.0], [0.0, 0.0, 45.232]], "sites_fractional": [["Si", 0.003, 0.493, 0.6067], ["Si", 0.1709, 0.8316, 0.607], ["Si", 0.0027, 0.0054, 0.6067], ["Si", 0.1722, 0.3277, 0.6049], ["Si", 0.3349, 0.66, 0.6074], ["Si", 0.3352, 0.161, 0.606], ["Si", 0.5007, 0.4997, 0.6063], ["Si", 0.6703, 0.8338, 0.6052], ["Si", 0.5011, 0.0041, 0.6065], ["Si", 0.6715, 0.3381, 0.6047], ["Si", 0.8397, 0.6697, 0.6066], ["Si", 0.8326, 0.1673, 0.6039], ["C", 0.1685, 0.6621, 0.5936], ["C", 0.3347, 0.9974, 0.5914], ["C", 0.1708, 0.1634, 0.5913], ["C", 0.3352, 0.4979, 0.5917], ["C", 0.5003, 0.8331, 0.594], ["C", 0.5008, 0.3329, 0.5928], ["C", 0.6696, 0.6653, 0.5926], ["C", 0.8346, 0.0005, 0.5917], ["C", 0.6666, 0.1682, 0.5913], ["C", 0.8404, 0.5029, 0.5923], ["C", 0.0039, 0.8368, 0.5933], ["C", 0.0045, 0.3305, 0.5915], ["Si", 0.1669, 0.6654, 0.551], ["Si", 0.3333, 0.9994, 0.5502], ["Si", 0.1674, 0.1655, 0.5501], ["Si", 0.3334, 0.4996, 0.5502], ["Si", 0.4993, 0.8333, 0.551], ["Si", 0.4996, 0.3331, 0.5505], ["Si", 0.6672, 0.666, 0.5506], ["Si", 0.8338, 0.0, 0.5501], ["Si", 0.6659, 0.1666, 0.55], ["Si", 0.8352, 0.501, 0.5504], ["Si", 0.0009, 0.8345, 0.551], ["Si", 0.0012, 0.3332, 0.55], ["C", 0.1667, 0.5, 0.5364], ["C", 0.3333, 0.8333, 0.5364], ["C", 0.1667, 1.0, 0.5364], ["C", 0.3333, 0.3333, 0.5364], ["C", 0.5, 0.6667, 0.5364], ["C", 0.5, 0.1667, 0.5364], ["C", 0.6667, 0.5, 0.5364], ["C", 0.8333, 0.8333, 0.5364], ["C", 0.6667, 1.0, 0.5364], ["C", 0.8333, 0.3333, 0.5364], ["C", 0.0, 0.6667, 0.5364], ["C", 0.0, 0.1667, 0.5364], ["Si", 0.1667, 0.5, 0.4945], ["Si", 0.3333, 0.8333, 0.4945], ["Si", 0.1667, 1.0, 0.4945], ["Si", 0.3333, 0.3333, 0.4945], ["Si", 0.5, 0.6667, 0.4945], ["Si", 0.5, 0.1667, 0.4945], ["Si", 0.6667, 0.5, 0.4945], ["Si", 0.8333, 0.8333, 0.4945], ["Si", 0.6667, 1.0, 0.4945], ["Si", 0.8333, 0.3333, 0.4945], ["Si", 0.0, 0.6667, 0.4945], ["Si", 0.0, 0.1667, 0.4945], ["C", 0.1667, 0.6667, 0.4806], ["C", 0.3333, 0.0, 0.4806], ["C", 0.1667, 0.1667, 0.4806], ["C", 0.3333, 0.5, 0.4806], ["C", 0.5, 0.8333, 0.4806], ["C", 0.5, 0.3333, 0.4806], ["C", 0.6667, 0.6667, 0.4806], ["C", 0.8333, 0.0, 0.4806], ["C", 0.6667, 0.1667, 0.4806], ["C", 0.8333, 0.5, 0.4806], ["C", 0.0, 0.8333, 0.4806], ["C", 0.0, 0.3333, 0.4806], ["Si", 0.1667, 0.6667, 0.4388], ["Si", 0.3333, 0.0, 0.4388], ["Si", 0.1667, 0.1667, 0.4388], ["Si", 0.3333, 0.5, 0.4388], ["Si", 0.5, 0.8333, 0.4388], ["Si", 0.5, 0.3333, 0.4388], ["Si", 0.6667, 0.6667, 0.4388], ["Si", 0.8333, 0.0, 0.4388], ["Si", 0.6667, 0.1667, 0.4388], ["Si", 0.8333, 0.5, 0.4388], ["Si", 0.0, 0.8333, 0.4388], ["Si", 0.0, 0.3333, 0.4388], ["C", 1.0, 0.5, 0.4251], ["C", 0.1667, 0.8333, 0.4251], ["C", 0.0, 0.0, 0.4251], ["C", 0.1667, 0.3333, 0.4251], ["C", 0.3333, 0.6667, 0.4251], ["C", 0.3333, 0.1667, 0.4251], ["C", 0.5, 0.5, 0.4251], ["C", 0.6667, 0.8333, 0.4251], ["C", 0.5, 1.0, 0.4251], ["C", 0.6667, 0.3333, 0.4251], ["C", 0.8333, 0.6667, 0.4251], ["C", 0.8333, 0.1667, 0.4251], ["Si", 1.0, 0.5, 0.3832], ["Si", 0.1667, 0.8333, 0.3832], ["Si", 0.0, 0.0, 0.3832], ["Si", 0.1667, 0.3333, 0.3832], ["Si", 0.3333, 0.6667, 0.3832], ["Si", 0.3333, 0.1667, 0.3832], ["Si", 0.5, 0.5, 0.3832], ["Si", 0.6667, 0.8333, 0.3832], ["Si", 0.5, 1.0, 0.3832], ["Si", 0.6667, 0.3333, 0.3832], ["Si", 0.8333, 0.6667, 0.3832], ["Si", 0.8333, 0.1667, 0.3832], ["C", 0.1667, 0.6667, 0.3693], ["C", 0.3333, 0.0, 0.3693], ["C", 0.1667, 0.1667, 0.3693], ["C", 0.3333, 0.5, 0.3693], ["C", 0.5, 0.8333, 0.3693], ["C", 0.5, 0.3333, 0.3693], ["C", 0.6667, 0.6667, 0.3693], ["C", 0.8333, 0.0, 0.3693], ["C", 0.6667, 0.1667, 0.3693], ["C", 0.8333, 0.5, 0.3693], ["C", 0.0, 0.8333, 0.3693], ["C", 0.0, 0.3333, 0.3693], ["H", 0.1667, 0.6667, 0.3456], ["H", 0.3333, 0.0, 0.3456], ["H", 0.1667, 0.1667, 0.3456], ["H", 0.3333, 0.5, 0.3456], ["H", 0.5, 0.8333, 0.3456], ["H", 0.5, 0.3333, 0.3456], ["H", 0.6667, 0.6667, 0.3456], ["H", 0.8333, 0.0, 0.3456], ["H", 0.6667, 0.1667, 0.3456], ["H", 0.8333, 0.5, 0.3456], ["H", 0.0, 0.8333, 0.3456], ["H", 0.0, 0.3333, 0.3456], ["Si", 0.9967, 0.5039, 0.0005], ["Si", 0.1669, 0.8353, 0.0009], ["Si", 0.9989, 0.9995, 0.9995], ["Si", 0.1629, 0.3337, 0.9984], ["Si", 0.3298, 0.6648, 0.9988], ["Si", 0.3317, 0.1647, 0.9998], ["Si", 0.4956, 0.497, 0.9989], ["Si", 0.6617, 0.8389, 0.9994], ["Si", 0.4938, 0.0003, 0.0012], ["Si", 0.6685, 0.3376, 0.0001], ["Si", 0.8307, 0.669, 0.0022], ["Si", 0.8281, 0.1655, 0.9992], ["C", 0.1647, 0.6668, 0.0135], ["C", 0.3303, 0.0007, 0.0156], ["C", 0.1653, 0.1682, 0.0126], ["C", 0.33, 0.4984, 0.0131], ["C", 0.4953, 0.8332, 0.0137], ["C", 0.499, 0.3326, 0.0131], ["C", 0.6618, 0.6695, 0.0126], ["C", 0.8323, 0.0011, 0.0132], ["C", 0.6641, 0.1676, 0.0133], ["C", 0.832, 0.5021, 0.0155], ["C", 0.9994, 0.8349, 0.0141], ["C", 0.996, 0.3342, 0.0122], ["Si", 0.1664, 0.6666, 0.0555], ["Si", 0.3328, 0.0002, 0.0563], ["Si", 0.1668, 0.1672, 0.0551], ["Si", 0.3326, 0.4994, 0.055], ["Si", 0.4988, 0.8328, 0.0555], ["Si", 0.4997, 0.3328, 0.0553], ["Si", 0.6651, 0.6673, 0.0552], ["Si", 0.8331, 0.0, 0.0553], ["Si", 0.6662, 0.1669, 0.0555], ["Si", 0.8333, 0.5, 0.0563], ["Si", 0.0003, 0.8339, 0.0558], ["Si", 0.9992, 0.3334, 0.055], ["C", 0.1667, 0.5, 0.0695], ["C", 0.3333, 0.8333, 0.0695], ["C", 0.1667, 1.0, 0.0695], ["C", 0.3333, 0.3333, 0.0695], ["C", 0.5, 0.6667, 0.0695], ["C", 0.5, 0.1667, 0.0695], ["C", 0.6667, 0.5, 0.0695], ["C", 0.8333, 0.8333, 0.0695], ["C", 0.6667, 1.0, 0.0695], ["C", 0.8333, 0.3333, 0.0695], ["C", 0.0, 0.6667, 0.0695], ["C", 0.0, 0.1667, 0.0695], ["Si", 0.1667, 0.5, 0.1113], ["Si", 0.3333, 0.8333, 0.1113], ["Si", 0.1667, 1.0, 0.1113], ["Si", 0.3333, 0.3333, 0.1113], ["Si", 0.5, 0.6667, 0.1113], ["Si", 0.5, 0.1667, 0.1113], ["Si", 0.6667, 0.5, 0.1113], ["Si", 0.8333, 0.8333, 0.1113], ["Si", 0.6667, 1.0, 0.1113], ["Si", 0.8333, 0.3333, 0.1113], ["Si", 0.0, 0.6667, 0.1113], ["Si", 0.0, 0.1667, 0.1113], ["C", 0.1667, 0.6667, 0.1253], ["C", 0.3333, 0.0, 0.1253], ["C", 0.1667, 0.1667, 0.1253], ["C", 0.3333, 0.5, 0.1253], ["C", 0.5, 0.8333, 0.1253], ["C", 0.5, 0.3333, 0.1253], ["C", 0.6667, 0.6667, 0.1253], ["C", 0.8333, 0.0, 0.1253], ["C", 0.6667, 0.1667, 0.1253], ["C", 0.8333, 0.5, 0.1253], ["C", 0.0, 0.8333, 0.1253], ["C", 0.0, 0.3333, 0.1253], ["Si", 0.1667, 0.6667, 0.167], ["Si", 0.3333, 0.0, 0.167], ["Si", 0.1667, 0.1667, 0.167], ["Si", 0.3333, 0.5, 0.167], ["Si", 0.5, 0.8333, 0.167], ["Si", 0.5, 0.3333, 0.167], ["Si", 0.6667, 0.6667, 0.167], ["Si", 0.8333, 0.0, 0.167], ["Si", 0.6667, 0.1667, 0.167], ["Si", 0.8333, 0.5, 0.167], ["Si", 0.0, 0.8333, 0.167], ["Si", 0.0, 0.3333, 0.167], ["C", 1.0, 0.5, 0.1808], ["C", 0.1667, 0.8333, 0.1808], ["C", 0.0, 0.0, 0.1808], ["C", 0.1667, 0.3333, 0.1808], ["C", 0.3333, 0.6667, 0.1808], ["C", 0.3333, 0.1667, 0.1808], ["C", 0.5, 0.5, 0.1808], ["C", 0.6667, 0.8333, 0.1808], ["C", 0.5, 1.0, 0.1808], ["C", 0.6667, 0.3333, 0.1808], ["C", 0.8333, 0.6667, 0.1808], ["C", 0.8333, 0.1667, 0.1808], ["Si", 1.0, 0.5, 0.2227], ["Si", 0.1667, 0.8333, 0.2227], ["Si", 0.0, 0.0, 0.2227], ["Si", 0.1667, 0.3333, 0.2227], ["Si", 0.3333, 0.6667, 0.2227], ["Si", 0.3333, 0.1667, 0.2227], ["Si", 0.5, 0.5, 0.2227], ["Si", 0.6667, 0.8333, 0.2227], ["Si", 0.5, 1.0, 0.2227], ["Si", 0.6667, 0.3333, 0.2227], ["Si", 0.8333, 0.6667, 0.2227], ["Si", 0.8333, 0.1667, 0.2227], ["C", 0.1667, 0.6667, 0.2366], ["C", 0.3333, 0.0, 0.2366], ["C", 0.1667, 0.1667, 0.2366], ["C", 0.3333, 0.5, 0.2366], ["C", 0.5, 0.8333, 0.2366], ["C", 0.5, 0.3333, 0.2366], ["C", 0.6667, 0.6667, 0.2366], ["C", 0.8333, 0.0, 0.2366], ["C", 0.6667, 0.1667, 0.2366], ["C", 0.8333, 0.5, 0.2366], ["C", 0.0, 0.8333, 0.2366], ["C", 0.0, 0.3333, 0.2366], ["H", 0.1667, 0.6667, 0.2603], ["H", 0.3333, 0.0, 0.2603], ["H", 0.1667, 0.1667, 0.2603], ["H", 0.3333, 0.5, 0.2603], ["H", 0.5, 0.8333, 0.2603], ["H", 0.5, 0.3333, 0.2603], ["H", 0.6667, 0.6667, 0.2603], ["H", 0.8333, 0.0, 0.2603], ["H", 0.6667, 0.1667, 0.2603], ["H", 0.8333, 0.5, 0.2603], ["H", 0.0, 0.8333, 0.2603], ["H", 0.0, 0.3333, 0.2603], ["Si", 0.5346, 0.4058, 0.7647], ["Zn", 0.1591, 0.7091, 0.6729], ["O", 0.2092, 0.6131, 0.83], ["O", 0.3903, 0.5892, 0.7378], ["O", 0.4907, 0.5058, 0.6428], ["O", 0.1116, 0.1591, 0.9167], ["O", 0.3262, 0.433, 0.9171], ["O", 0.5015, 0.029, 0.6427], ["O", 0.1465, 0.3299, 0.9623], ["O", 0.894, 0.6909, 0.8654], ["O", 0.3286, 0.1384, 0.9635], ["Si", 0.7279, 0.0118, 0.941], ["O", 0.2235, 0.8531, 0.8037], ["Zn", 0.6183, 0.6726, 0.7312], ["O", 0.012, 0.7535, 0.6934], ["O", 0.3238, 0.6592, 0.963], ["Zn", 0.5289, 0.3109, 0.877], ["O", 0.8271, 0.183, 0.6394], ["O", 0.4639, 0.4359, 0.7933], ["O", 0.2873, 0.8571, 0.8598], ["O", 0.9118, 0.574, 0.8132], ["O", 0.9998, 0.9917, 0.9637], ["Si", 0.0645, 0.4337, 0.7629], ["O", 0.5318, 0.238, 0.6843], ["O", 0.0741, 0.3998, 0.911], ["Si", 0.3076, 0.4179, 0.7263], ["O", 0.4874, 0.4801, 0.9637], ["Si", 0.8308, 0.5182, 0.9511], ["Zn", 0.0724, 0.1801, 0.7729], ["O", 0.6514, 0.8674, 0.9631], ["Zn", 0.8173, 0.5118, 0.7772], ["Zn", 0.7146, 0.2063, 0.7697], ["Si", 0.1635, 0.4455, 0.828], ["O", 0.8527, 0.68, 0.6426], ["O", 0.3182, 0.4328, 0.6904], ["Si", 0.3476, 0.3136, 0.816], ["O", 0.225, 0.1814, 0.7955], ["O", 0.848, 0.115, 0.7624], ["Si", 0.8114, 0.9513, 0.7741], ["Zn", 0.1662, 0.6044, 0.9339], ["O", 0.8149, 0.3321, 0.6863], ["O", 0.4749, 0.0016, 0.965], ["O", 0.0869, 0.3776, 0.7954], ["O", 0.6086, 0.3153, 0.7776], ["O", 0.6687, 0.9806, 0.8585], ["O", 0.3485, 0.9808, 0.6925], ["Si", 0.2911, 0.6707, 0.7321], ["O", 0.394, 0.8404, 0.7364], ["O", 0.3349, 0.6331, 0.6441], ["O", 0.6855, 0.3612, 0.6401], ["O", 0.6538, 0.117, 0.8095], ["Zn", 0.6921, 0.0196, 0.7279], ["O", 0.1865, 0.3124, 0.6407], ["Si", 0.3316, 0.9967, 0.9502], ["O", 0.1861, 0.8327, 0.6421], ["Zn", 0.1338, 0.9557, 0.7062], ["Zn", 0.4841, 0.7312, 0.9299], ["O", 0.2154, 0.6231, 0.7008], ["O", 0.826, 0.2191, 0.8899], ["O", 0.3398, 0.7354, 0.907], ["Zn", 0.5815, 0.2324, 0.8266], ["O", 0.7327, 0.9183, 0.8062], ["O", 0.1727, 0.6044, 0.7587], ["O", 0.0498, 0.3358, 0.8525], ["Si", 0.9169, 0.3106, 0.663], ["O", 0.1055, 0.7182, 0.9041], ["O", 0.5666, 0.1037, 0.7364], ["O", 0.1894, 0.8527, 0.9646], ["O", 0.7337, 0.5253, 0.6887], ["O", 0.9454, 0.4884, 0.8687], ["O", 0.9692, 0.9625, 0.7742], ["O", 0.6754, 0.5527, 0.7523], ["O", 0.7007, 0.366, 0.9641], ["O", 0.8314, 0.656, 0.9664], ["O", 0.6883, 0.421, 0.8479], ["O", 0.6783, 0.8342, 0.6407], ["Si", 0.9701, 0.3611, 0.88], ["O", 0.6946, 0.8531, 0.749], ["Si", 0.4258, 0.0943, 0.6646], ["O", 0.0056, 0.0364, 0.6426], ["O", 0.4044, 0.3509, 0.7389], ["Si", 0.0948, 0.1782, 0.6651], ["Si", 0.4948, 0.4824, 0.927], ["O", 0.8384, 0.992, 0.9205], ["Si", 0.662, 0.088, 0.8831], ["O", 0.4587, 0.84, 0.8196], ["Si", 0.4065, 0.5584, 0.6655], ["Si", 0.2904, 0.7923, 0.8267], ["Si", 0.398, 0.9925, 0.7291], ["Si", 0.8545, 0.69, 0.6783], ["O", 0.5918, 0.648, 0.9177], ["O", 0.9834, 0.5203, 0.963], ["O", 0.9841, 0.8643, 0.9121], ["Si", 0.1645, 0.3239, 0.9267], ["O", 0.6959, 0.9832, 0.6885], ["O", 0.002, 0.4672, 0.6437], ["O", 0.5327, 0.366, 0.9154], ["O", 0.8443, 0.5591, 0.9171], ["O", 0.0075, 0.252, 0.6808], ["Zn", 0.174, 0.9769, 0.7849], ["Si", 0.9488, 0.7093, 0.8988], ["Si", 0.6901, 0.3671, 0.6757], ["O", 0.259, 0.9957, 0.743], ["O", 0.4114, 0.2454, 0.8389], ["Si", 0.6267, 0.9635, 0.8234], ["O", 0.811, 0.1509, 0.9628], ["O", 0.6155, 0.0072, 0.9163], ["Si", 0.2759, 0.8323, 0.8945], ["O", 0.3232, 0.9778, 0.9149], ["O", 0.7963, 0.797, 0.6898], ["O", 0.3372, 0.1453, 0.6425], ["O", 0.1428, 0.3507, 0.7422], ["O", 0.158, 0.1303, 0.6919], ["Si", 0.856, 0.5419, 0.8465], ["O", 0.2925, 0.4119, 0.8325], ["Si", 0.9878, 0.9994, 0.9281], ["O", 0.9, 0.3948, 0.7583], ["O", 0.558, 0.1431, 0.8717], ["O", 0.5296, 0.6901, 0.6864], ["Si", 0.6797, 0.8398, 0.6758]]}, "definitions": "The barrier for holes is the channel's valence edge less the insulator's, and that for electrons is the insulator's conduction edge less the channel's. By our own rule, the glass's valence edge passes over one filled level for every 20 anions, which in oxides usually puts it 0.2 to 0.7 eV under the highest, and with nitrogen can put it further. Its conduction edge passes over up to as many empty levels that are spread over fewer than ten atoms.", "run_times": ["r²SCAN and HSE06 on the channel's crystal (8 atoms): 8 s on 16 vCPUs (Intel Xeon).", "melt, quench and vibrations of the glass with PET-MAD, 6 runs (119 atoms): 2,493 to 3,565 s each on 4 vCPUs (AMD EPYC).", "r²SCAN relaxation of the glass in the DFT code, 6 runs (119 atoms): 314 to 859 s each on 16 vCPUs (AMD EPYC).", "levels of the glass in the DFT code, once with HSE06 and twice with dielectric-dependent PBE0, 6 runs (119 atoms): 268 to 503 s each on 16 vCPUs (AMD EPYC, Intel Xeon).", "melt and quench of the insulator on the channel with PET-MAD, 10 runs (288 atoms): 890 to 1,532 s each on 16 vCPUs (AMD EPYC, Intel Xeon).", "r²SCAN relaxation of the stack in the DFT code, 10 runs (384 atoms): 181 to 526 s each on 16 vCPUs (AMD EPYC, Intel Xeon)."]}